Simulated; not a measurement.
{"formula": "Ca3Pt2Ge4", "space_group": "C2/m", "property": "plasma frequency and Fermi velocity", "method": {"name": "r²SCAN", "program": "The DFT code and BoltzTraP2 26.3.1", "known_error": "In our tests on 28 metals, its plasma frequencies missed the measured ones by 13% in the median and were mostly too high, most of all in the magnets Fe and FeSn, at 1.7 and 2.6 times the measured."}, "notes": ["BoltzTraP2 interpolated the bands from 326 irreducible k-points. The sums over the Fermi surface are at 300 K, without spin–orbit coupling. The plasma frequency is Drude's, unscreened. All electrons are taken to have one mean free path λ, which isn't calculated. Correlations that make electrons heavier are left out."], "structure": {"cell": {"a": 10.674, "b": 4.368, "c": 8.526, "beta": 107.03}, "sites": [["Ca", "2a", 0, 0, 0], ["Ca", "4i", 0.3752, 0, 0.3096], ["Pt", "4i", 0.3363, 0, 0.6778], ["Ge", "4i", 0.1136, 0, 0.4251], ["Ge", "4i", 0.2833, 0, 0.9366]], "relaxed_in": "r²SCAN", "starting_structure": "a calculated one from the Alexandria database"}, "values": {"plasma_frequency_eV": 3.2, "rms_fermi_velocity_1e5_m_per_s": 4.62, "resistivity_times_mean_free_path_1e-16_ohm_m2": 23.9, "lowest_plasma_frequency_eV": 2.56, "highest_plasma_frequency_eV": 3.89, "resistivity_times_mean_free_path_along_best_axis_1e-16_ohm_m2": 17.5, "resistivity_times_mean_free_path_along_worst_axis_1e-16_ohm_m2": 36.0}, "ground_state": {"method": "r²SCAN", "program": "dft", "energy_above_hull_meV_per_atom": 34, "magnetic_order": "none"}, "notes_on_the_results": {"notes": ["The plasma frequency is 3.89 eV along b, 3.02 at 16° from the normal to the ab plane and 2.56 at 16° from a, with a root mean square of 3.20. On their own k-mesh, these sums have 0.39 states per eV and atom at the Fermi level.", "The resistivity times λ is 17.5 × 10⁻¹⁶ Ω m² along b, 24.4 at 8° from the normal to the ab plane and 36.0 at 8° from a, with a harmonic mean of 23.9."]}, "run_times": {"this_property": ["r²SCAN single point with band energies, 3 runs (9 atoms, 240 k-points): from 12 s (bands at 128 k-points) to 27 s (bands at 320 k-points) on 16 vCPUs (AMD EPYC), summing to 59 s.", "BoltzTraP2, band interpolation and Boltzmann transport, 2 runs (9 atoms, 4 bands): 4 s (128 irreducible k-points) and 5 s (326 irreducible k-points) on 4 vCPUs (AMD EPYC).", "Together these used 16 vCPU-minutes."]}}